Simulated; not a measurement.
{"formula": "Pr3Au3Sb4", "space_group": "I-43d", "property": "lattice thermal conductivity", "of": {"temperature_K": 600}, "method": {"name": "the phonons' Boltzmann equation with three-phonon, four-phonon and isotope scattering, and wave-like tunnelling between branches, on forces from r²SCAN+rVV10", "program": "Our DFT code, phono3py 4.13 and FourPhonon 1.3, with our own scripts for the force constants", "known_error": "In our test of r²SCAN near 300 K on 44 crystals that are bonded in three dimensions, it lay typically 13% above single crystals' measured values and 50% above polycrystals', and one in ten was off by a factor of 2."}, "notes": ["The crystal is taken as perfectly ordered, and any mixing of its elements on one kind of site, as in a solid solution, would usually lower the conductivity, and greatly if their masses differ widely.", "The conductivity is a mean over directions, for the perfect lattice as it is at 0 K, whether or not that survives to this temperature.", "The force constants were fitted to the forces in 50 randomly displaced supercells, with Born charges found by perturbation theory in our DFT code with r²SCAN.", "The strongest bonds set the cubic forces' share, which says little of a loosely held atom.", "The carriers' medians are weighted by the heat that each mode carries, and that of the free path needn't be the product of the other two. These medians follow whichever modes still carry the heat, so more scattering can raise them.", "Branches are counted from the lowest at each wavevector.", "The phonons' mesh has 343 wavevectors, and a listed mode's share of the heat is that of all its equivalent wavevectors together. The modes nearest Γ also stand for the longer waves that the mesh misses, so their shares, and those of the lowest frequencies, depend on the mesh.", "Tunnelling between branches is in the conductivity, and is left out of the shares of the heat and of the medians.", "The 4f levels of Pr, which scatter phonons and hold heat in a real crystal, are left out.", "Wavevectors q are in the reciprocal axes of the conventional cell.", "Our tests of these vibrations against measurement had no crystal with a partly filled 4f shell in the core.", "The values leave out spin–orbit coupling.", "The remaining notes are on the crystal's structure and ground state.", "Pr is calculated as trivalent, with its 4f electrons held in the core, so their moment and levels are left out. Its PAW file is pslibrary's, regenerated with an added f projector that was set by agreement with VASP.", "Without spin–orbit coupling, a narrow gap in r²SCAN+rVV10 of a compound of Sb, Te, Hg or Tl can be too wide as well as too narrow.", "With spin–orbit coupling a gap in r²SCAN+rVV10 is usually too narrow, so it needn't be nearer the real one than the gap without.", "The ground state's values with spin–orbit coupling are our DFT code's without it, plus the changes that VASP finds in r²SCAN, since our DFT code can't add it with our PAW files that hold 4f electrons in the core."], "caution": "The crystal's structure or ground state is in some doubt; see the notes after the results.", "structure": {"cell": {"a": 10.079}, "sites": [["Pr", "12a", 0.375, 0, 0.25], ["Au", "12b", 0.875, 0, 0.25], ["Sb", "16c", 0.0852, 0.0852, 0.0852]], "relaxed_in": "r²SCAN+rVV10", "starting_structure": "a calculated one from the Materials Project"}, "values": {"conductivity_W_per_m_K": 0.92, "isotopically_pure_conductivity_W_per_m_K": 0.94, "conductivity_in_100_nm_grains_W_per_m_K": 0.71, "frequency_below_which_heat_is_carried_in_100_nm_grains_cm-1": {"50%": 33, "90%": 72}, "percent_of_heat_by_the_lowest_three_branches_in_100_nm_grains": 80, "lattice_thermal_diffusivity_mm2_per_s": 0.57, "isochoric_heat_capacity_MJ_per_m3_K": 1.61, "heat_carriers": {"median_free_path_nm": 27, "median_speed_km_per_s": 2.0, "median_lifetime_ps": 12, "percent_of_heat_capacity_that_carries_half_the_heat": 0.38}, "frequency_below_which_heat_is_carried_cm-1": {"50%": 28, "90%": 64}, "percent_of_heat_by_frequency_cm-1": {"0 to 20": 18, "20 to 30": 34, "30 to 40": 21, "40 to 50": 14, "50 to 60": 3, "60 to 70": 2, "70 to 80": 2, "80 to 90": 0, "90 to 100": 1, "over 100": 5}, "percent_of_heat_by_branch": {"1": 29, "2": 23, "3": 33, "4": 1, "5": 0, "6": 0, "7 to 60": 13}, "modes_that_carry_the_most_heat": [{"branch": 3, "at": "q = (1/7, 1/7, 0)", "equivalent_wavevectors": 12, "frequency_cm-1": 26, "speed_km_per_s": 3.7, "lifetime_ps": 18, "percent_of_heat": 15.9}, {"branch": 1, "at": "q = (1/7, 1/7, 0)", "equivalent_wavevectors": 12, "frequency_cm-1": 14, "speed_km_per_s": 2.0, "lifetime_ps": 40, "percent_of_heat": 10.4}, {"branch": 3, "at": "q = (2/7, 1/7, 1/7)", "equivalent_wavevectors": 24, "frequency_cm-1": 43, "speed_km_per_s": 3.2, "lifetime_ps": 8.5, "percent_of_heat": 8.7}, {"branch": 2, "at": "q = (1/7, 1/7, 0)", "equivalent_wavevectors": 12, "frequency_cm-1": 15, "speed_km_per_s": 2.1, "lifetime_ps": 27, "percent_of_heat": 7.8}, {"branch": 3, "at": "q = (2/7, 0, 0)", "equivalent_wavevectors": 6, "frequency_cm-1": 35, "speed_km_per_s": 3.5, "lifetime_ps": 19, "percent_of_heat": 6.2}, {"branch": 1, "at": "q = (2/7, 1/7, 1/7)", "equivalent_wavevectors": 24, "frequency_cm-1": 23, "speed_km_per_s": 1.9, "lifetime_ps": 14, "percent_of_heat": 4.9}, {"branch": 2, "at": "q = (2/7, 1/7, 1/7)", "equivalent_wavevectors": 24, "frequency_cm-1": 24, "speed_km_per_s": 1.9, "lifetime_ps": 12, "percent_of_heat": 4.0}, {"branch": 1, "at": "q = (3/7, 2/7, 1/7)", "equivalent_wavevectors": 48, "frequency_cm-1": 33, "speed_km_per_s": 1.5, "lifetime_ps": 8.4, "percent_of_heat": 3.2}], "heat_capacity_weighted_anharmonic_linewidth_percent_of_frequency": 3.1, "cubic_forces_at_classical_thermal_displacements_percent_of_harmonic": 27, "four_phonon_percent_of_heat_carrying_phonons_scattering": 8, "tunnelling_percent_of_conductivity": 17}, "ground_state": {"method": "r²SCAN+rVV10", "program": "our DFT code", "energy_above_hull_meV_per_atom": 0, "magnetic_order_without_4f_moments": "none"}, "notes_on_the_results": {"notes": ["The conductivity would be 7% higher without four-phonon scattering, and unchanged in the relaxation-time approximation.", "Our own correction for the longest sound waves, which phono3py's mesh samples poorly, gives 16% of the conductivity.", "The grains' walls are taken to scatter every phonon. The conductivity in grains includes 0.15 W/(m K) of tunnelling, which was calculated again with the walls' scattering added to the modes' widths.", "Tunnelling isn't calculated again for the mean values without four-phonon scattering and with one isotope of each element, but is held at 0.15 W/(m K).", "By the fitted force constants, the lowest optical mode at Γ is 51 cm⁻¹, with 62% of its kinetic energy on Au and 28% on Pr; and the lowest mode of the waves that double the cell, at N, is 41 cm⁻¹, moving the atoms mostly across the wavevector, with 49% of its kinetic energy on Au, 29% on Pr and 22% on Sb. A mode can be low because its atoms are heavy, so these shares needn't show which atom is held most loosely.", "A separate calculation of its harmonic spectrum, by frozen waves, found no imaginary mode at its own wavevectors.", "The remaining notes are on the crystal's structure and ground state.", "The ground state's band edges weren't searched for again with spin–orbit coupling, so its gap with that may be too wide."]}, "run_times": {"this_property": ["Drawing of randomly displaced supercells: 1 s on 4 vCPUs (Intel Xeon).", "Our DFT code, r²SCAN+rVV10 single point, 54 runs: from 15 s (60 atoms, 4 k-points) to 2.2 min (100 atoms, 12 k-points) on 16 vCPUs (AMD EPYC), summing to 33 min.", "Our DFT code, r²SCAN DFPT permittivity and Born charges with their ground state (20 atoms, 4×4×4 k-mesh, 8×8×8 k-mesh for the field's response in a reduced basis): 7.4 min on 16 vCPUs (AMD EPYC).", "phono3py and FourPhonon, phonon Boltzmann transport with three-phonon scattering and randomly sampled four-phonon processes, after a fit of force constants to given forces (20 atoms, 343 three-phonon q-points): 95 s on 16 vCPUs (AMD EPYC).", "Together these used 11 vCPU-hours."]}}